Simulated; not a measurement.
{"formula": "CsMnSn2Cl8", "space_group": "P-1", "property": "magnetic ground state among collinear orders", "method": {"name": "r²SCAN+U+rVV10 (U = 1.7 eV on Mn)", "program": "dft", "known_error": "On oxides and halides with a U in our tests, it told rightly whether a magnet has a net moment or is an antiferromagnet in 158 of 184, missed measured ordered moments by 0.3 μB on average, and gave an order to 10 of 11 that really have none. Its competing phases and elements may have used any of our builds. Put on one zero, their energies agreed within 0.13 meV per atom in nine of ten, but about one magnetic run in fifty ended in another state."}, "notes": ["The moments are spins alone, and a site's is that within a sphere whose radius is about 0.4 of its atom's shortest bond.", "A label such as Cl2 counts that element's sites, in the structure's order.", "The values with spin–orbit coupling rest on a further run, with no atom moved and the spins started along c. All the others leave it out.", "In our tests on five chlorides and bromides, the gap in r²SCAN with a U was up to 1.5 eV too narrow."], "caution": "Some of these results are doubtful; see the notes after them.", "structure": {"cell": {"a": 5.843, "b": 7.14, "c": 8.686, "alpha": 78.99, "beta": 80.91, "gamma": 81.02}, "sites": [["Cs", "1a", 0, 0, 0], ["Mn", "1b", 0, 0, 0.5], ["Sn", "2i", 0.3776, 0.3918, 0.2471], ["Cl", "2i", 0.1907, 0.7078, 0.717], ["Cl", "2i", 0.0983, 0.2373, 0.6087], ["Cl", "2i", 0.3413, 1.0023, 0.3272], ["Cl", "2i", 0.4423, 0.2855, -0.027]], "relaxed_in": "r²SCAN+U+rVV10 (U = 1.7 eV on Mn)", "starting_structure": "a calculated one from the Alexandria database"}, "values": {"magnetic_order": "ferromagnetic", "kind_of_order_is_decided_in_this_method": false, "net_moment_μB_per_formula_unit": 4.0, "magnetisation_T": 0.13, "site_moments_μB": {"Mn": 3.75, "Cl2": -0.04, "Cl3": -0.04}, "with_spin_orbit": {"sizes_of_spin_moments_μB": {"Mn": 3.75}, "net_spin_moment_μB_per_formula_unit": 4.0}, "without_it_on_the_same_k_points": {"sizes_of_spin_moments_μB": {"Mn": 3.75}, "net_spin_moment_μB_per_formula_unit": 4.0}, "list_of_orders": [{"order": "parallel spins", "energy_meV_per_magnetic_atom": 0}, {"order": "spins opposed in none of the Mn–Mn pairs at 5.84 Å, none at 7.14 Å and all at 8.69 Å", "energy_meV_per_magnetic_atom": 0.0}, {"order": "spins opposed in none of the Mn–Mn pairs at 5.84 Å, all at 7.14 Å and all at 8.69 Å", "energy_meV_per_magnetic_atom": 0.0}, {"order": "spins opposed in none of the Mn–Mn pairs at 5.84 Å, all at 7.14 Å and none at 8.69 Å", "energy_meV_per_magnetic_atom": 0.1}, {"order": "spins opposed in all of the Mn–Mn pairs at 5.84 Å, all at 7.14 Å and none at 8.69 Å", "energy_meV_per_magnetic_atom": 0.7}]}, "ground_state": {"method": "r²SCAN+U+rVV10", "program": "dft", "energy_above_hull_meV_per_atom": 128}, "notes_on_the_results": {"notes": ["By their coarse meshes of k-points, the list's energies can be several meV off.", "The lowest orders that were compared lie within 1 meV per magnetic atom of each other, so in this method the crystal would order only below about 10 K, if at all, unless other pairs of spins couple more strongly.", "The crystal's relaxation moved far from the starting structure.", "The magnetic order is undecided, since the lowest states are too close to rank with confidence. One of them has opposed spins and no net moment, and the values are for another.", "This is the lowest state found from 12 collinear starts. The list's distances and energies, per Mn, are from rougher runs with fewer k-points, on the structure relaxed from parallel spins. With the full k-points, and relaxed only where that promised a gain, the best other state lies within 0.1 meV per Mn of it. The gap depends on the order: in r²SCAN+U+rVV10 and on the same k-points, another state, with opposed spins and no net moment, has a gap that is 0.07 eV wider. The list leaves out further states, from +0.7 up.", "The electrons with a U may settle in several states, and this is the lowest that a search found in this cell."]}}